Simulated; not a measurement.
{"formula": "YbCrO3", "space_group": "Pnma", "property": "relaxed structure and formation energy", "method": {"name": "r²SCAN", "program": "our DFT code", "known_error": "On oxides and halides in our tests, it missed measured formation enthalpies by 0.07 eV per atom and volumes by 1% on average. Its competing phases and elements may have used any of our builds. Put on one zero, their energies agreed within 0.13 meV per atom in nine of ten, but about one magnetic run in fifty ended in another state."}, "notes": ["The values with spin–orbit coupling rest on a further run, with no atom moved and the spins started along c. All the others leave it out. In our tests on six compounds, our DFT code and VASP differed by 0.01 eV per atom on average in the coupling's effect on the formation energy.", "The hull is built from a list of measured and predicted phases of these elements, in the same method. Most of those were relaxed by a learned potential and then loosely by DFT, which in a few left the potential's cell as it was.", "In our tests the cohesive energies of 22 transition metals missed by 0.4 eV per atom on average, and a compound carries its elements' errors in proportion.", "A label such as O1 counts that element's sites, in the structure's order.", "The formation energy is relative to fcc Yb, antiferromagnetic bcc Cr and O₂ molecules.", "r²SCAN binds trivalent Yb too weakly, by about 0.6 eV for each Yb atom beyond its usual error, and divalent YbCl₂ by 0.4, in our tests against measurement. It also puts Yb's filled 4f levels too high, which narrows the gap of a compound of divalent Yb or closes it.", "Beside the open 4f shell of trivalent Ce, Eu or Yb, the gap in r²SCAN usually opens at the 4f levels, and was 4 to 8 times too narrow in our tests on five oxides.", "r²SCAN can choose the wrong magnetic order, or give one to a crystal that really has none."], "structure": {"cell": {"a": 5.481, "b": 7.475, "c": 5.198}, "sites": [["Yb", "4c", 0.0708, 0.25, 0.4785], ["Cr", "4a", 0, 0, 0], ["O", "4c", 0.4643, 0.25, 0.6104], ["O", "8d", 0.199, 0.5568, 0.6945]], "relaxed_in": "r²SCAN", "before_relaxation": {"source": "a calculated one from the Materials Project", "space_group": "Pnma", "cell": {"a": 5.456, "b": 7.459, "c": 5.242}, "sites": [["Yb", "4c", 0.0565, 0.25, 0.4874], ["Cr", "4a", 0, 0, 0], ["O", "4c", 0.4762, 0.25, 0.5836], ["O", "8d", 0.2, 0.5432, 0.7069]]}}, "values": {"formation_energy_eV_per_atom": -2.992, "energy_above_hull_meV_per_atom": 0, "cohesive_energy_eV_per_atom": 5.8, "band_gap_eV": 0.25, "gap_is_direct": false, "least_direct_gap_eV": 0.27, "density_g_per_cm3": 8.52, "volume_Å3_per_atom": 10.65, "magnetic_order": "antiferromagnetic", "kind_of_order_is_decided_in_this_method": true, "net_moment_μB_per_formula_unit": 0.0, "formation_energy_with_spin_orbit_eV_per_atom": -3.013, "band_gap_with_spin_orbit_eV": 0.26, "dimensions_of_bonding": 3, "is_polar": false, "nearest_neighbours_Å": {"Cr–O": 1.96, "Yb–O": 2.21}, "neighbours": {"Yb": "8 O at 2.21 to 2.65 Å [1 more O at 3.12 Å]", "Cr": "6 O (2 at 1.96, 2 at 1.97 and 2 at 1.98 Å) [CrO₆ octahedron]", "O1": "2 Cr at 1.96 Å (144° apart) and 2 Yb at 2.21 and 2.26 Å", "O2": "2 Cr at 1.97 and 1.98 Å (146° apart) and 3 Yb (1 at 2.25, 1 at 2.42 and 1 at 2.65 Å)"}, "shortest_distances_of_other_pairs_Å": {"Yb–Cr": 3.01, "Yb–Yb": 3.63, "Cr–Cr": 3.74}, "lowest_mixture_of_other_formulas": [{"formula": "Cr2O3", "space_group": "R-3c", "share_of_atoms": 0.5, "formation_energy_eV_per_atom": -2.435, "structure_is_from": "the Materials Project"}, {"formula": "Yb2O3", "space_group": "Ia-3", "share_of_atoms": 0.5, "formation_energy_eV_per_atom": -3.469, "structure_is_from": "the Materials Project"}], "energy_above_that_mixture_meV_per_atom": -39}, "measured": ["The measured magnetic order of its Cr atoms is antiferromagnetic, in a G-type pattern, by neutron diffraction, at low temperature (Deepak et al., Physical Review Materials, 2021).", "The measured Néel temperature of its Cr atoms is about 120 K, by magnetisation measurements (Deepak et al., Physical Review Materials, 2021).", "A real order can be non-collinear, or repeat over a longer distance than any of the few arrangements that are calculated."], "notes_on_the_results": {"notes": ["DFT reaches this structure both by itself and after a learned potential has taken the relaxation's first steps. No distortion of lower symmetry was looked for, except any that an order of spins or orbitals brings, so the crystal may be unstable against one.", "Through its 8 O, Yb shares faces with 2 Cr, edges with 4 Yb and 4 Cr, and corners with 6 Yb and 2 Cr. Through its 6 O, Cr shares faces with 2 Yb, edges with 4 Yb, and corners with 2 Yb and 6 Cr (Cr–O–Cr 144 to 146°).", "Learned potentials relaxed some other structures of this formula and put them higher, and DFT didn't calculate them, so one may still be lower. The nearest are in space groups R-3c and Pm-3m, and are estimated to lie about 55 and 225 meV per atom higher.", "The relaxed crystal is itself among the listed phases, one from the Materials Project, and the Materials Project or the COD lists a sample in its space group.", "In its magnetic order, a distortion shifts atoms by up to 0.06 Å, which is averaged out in the structure that is given. Before that averaging, Yb has 8 O at 2.22 to 2.72 Å.", "The band gap is indirect, from the zone-boundary point k = (0, 0.5, 0.5) to a point near k = (0.33, 0.27, 0.1). The least direct gap lies at the zone-boundary point k = (0, 0.5, 0.5). Here k is in the reciprocal axes of the conventional cell.", "Spin–orbit coupling changes the gap by at most a third, and on average narrows the direct gaps by under a third of the least one, so the bands are taken not to be inverted by it."]}, "run_times": {"relaxation_and_ground_state": ["Our DFT code, r²SCAN single point, 2 runs (20 atoms, 54 k-points, spin-polarised): 95 s to 5.0 min each on 4 vCPUs.", "Our DFT code, r²SCAN single point (20 atoms, 420 k-points, spin-polarised): 12 min on 16 vCPUs (AMD EPYC).", "Our DFT code, r²SCAN relaxation, with its SCF unconverged (20 atoms, 200 k-points, spin-polarised): 9.0 min on 4 vCPUs (Intel Xeon 6975P-C).", "Our DFT code, r²SCAN relaxation, 2 runs (20 atoms, spin-polarised): 3.2 min (420 k-points, 7 steps) and 3.7 min (200 k-points, 8 steps) on one H100 GPU.", "Our DFT code, r²SCAN relaxation (20 atoms, 72 k-points, spin-polarised, 6 steps): 4.2 min on 16 vCPUs (AMD EPYC).", "Our DFT code, r²SCAN single point (20 atoms, 144 k-points, light settings): 25 s on 4 vCPUs (Intel Xeon).", "Our DFT code, r²SCAN single point, 48 runs (spin-polarised): from 9 s (20 atoms, 144 k-points, light settings) to 3.5 min (20 atoms, 400 k-points) on 16 vCPUs, summing to 39 min.", "Our DFT code, r²SCAN relaxation, 5 runs (20 atoms, spin-polarised): from 35 s (96 k-points, 5 steps) to 1.9 min (96 k-points, 7 steps) on 16 vCPUs, summing to 5.7 min.", "Our DFT code, r²SCAN single point with band energies, 4 runs (20 atoms, spin-polarised): from 31 s (72 k-points, bands at 18 k-points) to 2.9 min (200 k-points, bands at 183 k-points) on 16 vCPUs (Intel Xeon), summing to 6.3 min.", "Our DFT code, r²SCAN+SOC single point with band energies, 2 runs (20 atoms, 72 k-points): 68 s (bands at 18 k-points) and 3.5 min (with a search for the band edges over many further k-points) on 16 vCPUs (Intel Xeon).", "Together these used 20 vCPU-hours and 6.9 min of an H100."]}}